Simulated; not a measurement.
{"material": "amorphous Ta₅₁Al₃₁Nb₁₈ oxide", "nominal_atomic_percent": {"Al": 9.72, "Nb": 5.64, "O": 68.65, "Ta": 15.99}, "how_its_cells_were_made": "The learned potential PET-MAD-S 1.6 cooled 6 melts of about 101 atoms (starting temperature 4000 to 4500 K) at 89 to 98 K/ps, with its pressure corrected to DFT's, to 45% of their starting temperature, and then to 300 K in a few ps. VASP, in r²SCAN+rVV10 without spin, then relaxed each glass's atoms and volume at 0 K. Springs kept the hot anions from pairing. So fast a quench leaves more disorder than a real glass has, and the composition may really crystallise or unmix.", "cell": "Number 6 of 6. One cell's values scatter about the glass's.", "atoms_in_the_cell": {"Al": 9, "Nb": 5, "O": 66, "Ta": 16}, "structure": {"method": "A learned potential's quench, last relaxed in r²SCAN+rVV10 by our DFT code.", "cubic_cell_side_angstrom": 10.832, "positions_angstrom": {"Al": [[5.86, 0.95, 0.19], [10.02, 5.08, 3.4], [6.95, 6.15, 9.64], [3.51, 7.26, 1.92], [10.4, 1.73, 10.78], [1.43, 4.61, 8.05], [5.0, 4.15, 5.75], [5.62, 0.13, 3.03], [10.12, 6.69, 8.98]], "Nb": [[6.39, 8.81, 0.51], [0.3, 7.37, 1.21], [3.58, 6.31, 9.96], [1.29, 10.67, 1.65], [5.63, 7.52, 5.35]], "O": [[8.43, 6.03, 8.63], [1.8, 5.96, 6.99], [5.35, 10.48, 1.32], [0.2, 5.87, 2.25], [5.11, 5.76, 5.1], [1.32, 8.28, 5.29], [2.28, 6.69, 0.56], [2.71, 1.98, 8.71], [8.55, 9.73, 8.46], [1.09, 3.27, 6.97], [6.95, 6.81, 6.62], [9.93, 6.93, 10.73], [9.25, 9.2, 4.73], [1.63, 1.96, 4.24], [10.67, 4.92, 8.87], [6.18, 4.29, 2.18], [4.57, 7.71, 0.54], [9.88, 8.27, 2.34], [6.98, 8.01, 4.29], [5.89, 9.31, 6.77], [0.82, 2.95, 10.65], [7.74, 4.86, 10.65], [0.61, 10.23, 3.48], [5.29, 5.61, 9.78], [6.82, 7.88, 9.8], [10.61, 0.53, 9.53], [6.92, 7.7, 1.93], [4.49, 3.78, 7.36], [3.87, 3.43, 4.54], [9.01, 4.38, 6.76], [3.98, 1.35, 6.3], [7.26, 10.53, 3.42], [6.53, 3.32, 5.52], [6.95, 1.89, 1.17], [2.44, 0.93, 0.52], [0.09, 9.46, 7.23], [3.82, 8.3, 5.79], [6.59, 10.64, 9.89], [4.7, 0.03, 8.3], [10.15, 7.07, 7.11], [3.46, 3.41, 1.22], [0.92, 9.27, 0.58], [9.4, 2.28, 8.07], [4.68, 10.45, 4.53], [0.27, 4.26, 4.46], [9.01, 2.8, 10.63], [0.81, 7.6, 9.02], [4.88, 2.13, 10.08], [2.94, 10.71, 2.9], [7.99, 9.68, 1.11], [6.39, 1.54, 7.61], [2.42, 10.55, 5.38], [10.79, 0.74, 6.09], [9.19, 2.45, 5.18], [8.99, 3.94, 2.52], [4.4, 8.06, 3.4], [3.37, 7.27, 8.46], [9.04, 6.07, 4.5], [4.8, 1.74, 3.08], [8.22, 0.52, 6.74], [2.63, 4.6, 9.44], [3.78, 5.64, 2.6], [2.6, 9.47, 7.71], [2.05, 8.12, 2.61], [10.68, 0.99, 1.49], [7.24, 3.69, 8.25]], "Ta": [[4.52, 2.11, 8.16], [6.84, 10.49, 7.98], [7.89, 2.59, 6.57], [0.07, 9.8, 5.2], [0.27, 2.71, 5.42], [7.72, 3.58, 1.26], [3.96, 10.12, 6.69], [1.59, 7.78, 7.39], [2.89, 9.03, 4.05], [8.16, 8.94, 2.93], [8.72, 6.18, 6.32], [4.42, 3.97, 2.7], [8.9, 3.97, 9.01], [3.4, 1.33, 4.41], [9.91, 0.13, 7.88], [2.6, 2.61, 10.52]]}}, "density": {"method": "The volume that VASP's r²SCAN+rVV10 gave after the learned potential's quench.", "known_error": "It was 4% from the measured density (root mean square) in 45 oxide glasses and dense films.", "g_per_cm3": 6.09}, "thermal_conductivity": {"method": "Calculated by the harmonic theory of Allen and Feldman, in r²SCAN+rVV10 without spin, by our plane-wave PAW DFT code. That relaxed the cell's atoms again at its volume, to 0.003 eV/Å, and found its force constants by perturbation theory, at 500 eV and Γ. They were interpolated to 4×4×4 wavevectors, with the long-ranged forces of the Born charges. A mode's diffusivity sums its couplings to the others by the heat flux, and we gave that sum's delta function a Gaussian's standard deviation of 1.3 meV, which is four spacings of the lower half of the modes. The modes have Bose–Einstein statistics, and the structure is frozen at every temperature. Anharmonicity, the long free paths of sound waves, any electrons' heat and a film's interfaces are left out.", "known_error": "It usually reads low, and it failed its check on films. For about 55 bulk oxide glasses at room temperature, it gave a median 0.8 of the measured value, and 0.65 to 1.1 for eight in ten. About a quarter of those were measured as diffusivities, which we multiplied by our own heat capacities. For 19 oxide and nitride films the median was 0.8 too, but that range was 0.5 to 1.6, and it predicted the changes between one laboratory's films no better than assuming none. In–Zn and In–Ga–Zn oxides read 0.45 to 0.75, and no oxide of Hf or Zr could be checked. Other temperatures are nearly unchecked, and the cold values can be much lower still, as Si₃N₄'s was at 100 K.", "at_300_k_w_per_m_k": 0.661, "along_x_y_and_z_at_300_k_w_per_m_k": [0.698, 0.626, 0.66], "by_temperature_w_per_m_k": {"100 K": 0.325, "150 K": 0.446, "200 K": 0.538, "250 K": 0.608, "300 K": 0.661, "400 K": 0.733, "500 K": 0.776, "600 K": 0.802}}, "dielectric_response": {"method": "Perturbation theory in r²SCAN+rVV10 by our DFT code, on a shifted 2×2×2 mesh, with the ions' part from the harmonic modes at Γ. One soft mode can dominate that part in a cell.", "known_error": "These weren't themselves checked against measurements. In 356 oxide cells both constants were a median 2% above those of a method in VASP, whose static constant erred by about 25% against measured oxides. That one was 1.6 to 1.8 times too high for five of nine films with much La or Zr, and only 0.4 to 0.6 of the four highest measured constants, those of Nb₂O₅, SrTa₂O₆, LaLuO₃ and a bismuth borate.", "electronic_dielectric_constant": 3.85, "static_dielectric_constant": 13.6, "mean_born_charges_e": {"Al": 3.22, "Nb": 5.6, "O": -2.18, "Ta": 5.44}}, "run_times": ["r²SCAN+rVV10 relaxation, perturbation theory with a field and Allen–Feldman sums in our DFT code (96 atoms): 462 s on 16 vCPUs (AMD EPYC)."]}